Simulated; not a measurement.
{"formula": "RbK3(SeO4)2", "space_group": "P-3m1", "property": "effective masses", "method": {"name": "r²SCAN without spin–orbit coupling or phonons, as the bare bands' conductivity masses, averaged over each edge's carriers at 300 K", "program": "The DFT code and BoltzTraP2 26.3.1", "known_error": "We have no test on bands as narrow as its holes', whose masses depend strongly on the functional, and whose real carriers often hop as small polarons, while in our tests the electrons' masses of 12 semiconductors were 8% off HSE06's."}, "notes": ["A carrier's mass is the harmonic mean over directions.", "The distance to the next band is the least at one k-point, among the states within 0.1 eV of the edge.", "The remaining notes are on the crystal's structure and ground state.", "The gap in r²SCAN is typically 20 to 30% too narrow, by our tests."], "structure": {"cell": {"a": 6.026, "c": 8.307}, "sites": [["Rb", "1a", 0, 0, 0], ["K", "1b", 0, 0, 0.5], ["K", "2d", "1/3", "2/3", 0.2023], ["Se", "2d", "1/3", "2/3", 0.6982], ["O", "2d", "1/3", "2/3", 0.502], ["O", "6i", 0.1852, 0.8148, 0.7686]], "relaxed_in": "r²SCAN", "starting_structure": "a calculated one, made by putting other elements into a structure from the Materials Project or the Crystallography Open Database and relaxing it with the learned potential PET-OMat"}, "values": {"electron_mass_mₑ": 0.54, "electron_masses_by_direction_mₑ": {"in the ab plane": 0.56, "along c": 0.5}, "electron_density_of_states_mass_mₑ": 0.53, "effective_density_of_conduction_states_at_300_K_per_cm3": 9.8e+18, "conduction_bottom_at": "Γ", "distance_to_the_next_conduction_band_eV": 1.39, "hole_mass_mₑ": 13, "hole_masses_by_direction_mₑ": {"in the ab plane": 11, "along c": 19}, "hole_density_of_states_mass_mₑ": 15, "effective_density_of_valence_states_at_300_K_per_cm3": 1.5e+21, "valence_top_at": "Γ", "distance_to_the_next_valence_band_eV": 0.0}, "ground_state": {"method": "r²SCAN", "program": "dft", "energy_above_hull_meV_per_atom": 40, "magnetic_order": "none"}, "notes_on_the_results": {"notes": ["Two bands meet at the valence top, to within 5 meV."]}, "run_times": {"this_property": ["r²SCAN single point with band energies, 2 runs (14 atoms, 36 k-points): 10 s (bands at 31 k-points) and 13 s (bands at 37 k-points) on 4 vCPUs (Intel Xeon).", "r²SCAN single point with band energies, 3 runs (14 atoms, 36 k-points): from 9 s (bands at 108 k-points) to 25 s (bands at 320 k-points) on 16 vCPUs (Intel Xeon), summing to 46 s.", "BoltzTraP2, band interpolation and Boltzmann transport (14 atoms, 7 bands, 152 irreducible k-points): 5 s on 4 vCPUs (Intel Xeon).", "Together these used 14 vCPU-minutes."]}}